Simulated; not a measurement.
{"formula": "Ag3Zn", "space_group": "Pmmn", "property": "electric field gradients and quadrupole couplings", "method": {"name": "r²SCAN", "program": "dft", "known_error": "In our tests on 74 crystals, 83 quadrupole couplings of various elements lay typically 10% from the measured ones, and within 25% four times in five, though small ones can be far off."}, "caution": "Some of these results are doubtful; see the notes after them.", "structure": {"origin_choice": 2, "cell": {"a": 4.664, "b": 5.719, "c": 4.932}, "sites": [["Ag", "2a", 0.25, 0.25, 0.1595], ["Ag", "4e", 0.25, 0.5005, 0.6689], ["Zn", "2b", 0.25, 0.75, 0.1729]], "relaxed_in": "r²SCAN", "starting_structure": "a calculated one from the Alexandria database"}, "values": {"sites": null}, "ground_state": {"method": "r²SCAN", "program": "dft", "energy_above_hull_meV_per_atom": 18, "magnetic_order": "none"}, "notes_on_the_results": {"notes": ["The gradients are for atoms at rest. Vzz is the tensor's principal value of largest size, in 10²¹ V/m², and η its asymmetry. C_Q is the size of eQVzz/h, for ⁶⁷Zn, which has spin 5/2 and Q = +122 mb (Stone, IAEA, INDC(NDS)-0833, 2021). A site's number counts its element's sites in the structure's order. None is given as a value, since a gradient at Zn didn't settle.", "The gradient at Zn didn't settle, since its Vzz of about +0.29 changes by 0.09 on a coarser mesh of k-points.", "Vzz at other sites: Ag1 −1.33, Ag2 −0.61. Vzz at Ag2 is unsure, since it changes much with the k-points.", "At another element's site that isn't called unsure, a coarser mesh of k-points may change the gradient by up to a quarter, or by 0.04 × 10²¹ V/m² where it is small."]}, "run_times": {"this_property": ["r²SCAN single point with electric field gradients, 2 runs (8 atoms): 20 s (1,440 k-points) and 34 s (2,880 k-points) on 16 vCPUs (Intel Xeon)."]}}